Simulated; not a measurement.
{"formula": "Ba3Si6O12N2", "space_group": "P-3", "property": "orbital make-up of the electronic states", "method": {"name": "r²SCAN, with Löwdin's projections of the states", "program": "our DFT code", "known_error": "In our tests on 61 crystals, our DFT code and VASP agreed within 0.05 eV on a centre and 1 point on a share nine times in ten, but another choice of orbitals often changes a share by 10 to 60% of itself, and typically moves a centre by 0.1 eV, or by 0.3 for an early metal's d and 0.7 for a metal's p."}, "notes": ["Our DFT code projects the states on free atoms' orbitals, made orthogonal by Löwdin's method, and our own script averages over energy, so counts and shares are approximate.", "A shell's centre is the mean energy of the middle 80% of its filled states, over all its element's atoms, and its marks are the means around their 10% and 90% points. Its count includes its share of the bonds, so a formally empty shell has one too.", "What a shell has below the lowest energy that is counted, as in the 2s bands of N, O and F, is left out, so its count can be short.", "Energies are from the valence-band top, and states are counted down to −12 eV, or −17 for Ba 5p. A shell may have gaps between its marks, so its centre is a mean and needn't be a level. Weight in a distant band can pull a mark far out, and the centre too.", "The shares of the highest filled and the lowest empty state are means over any states that are degenerate with them. Those within 0.3 eV can differ, since a flatter band nearby can outweigh that state.", "The empty d shell of Ba is projected on for the shares, and not for the counts.", "The d shell of Ba is wide enough to take in part of the neighbours' states, so its weight in the filled states can be too high.", "These states are calculated without spin–orbit coupling, which would split Ba 5p.", "The remaining notes are on the crystal's structure and ground state.", "The gap in r²SCAN is typically 20 to 30% too narrow, by our tests."], "caution": "Some of these results are doubtful; see the notes after them.", "structure": {"cell": {"a": 7.521, "c": 6.487}, "sites": [["Ba", "1a", 0, 0, 0], ["Ba", "2d", "1/3", "2/3", 0.102], ["Si", "6g", 0.1713, 0.4068, 0.6103], ["O", "6g", 0.0154, 0.3178, 0.4101], ["O", "6g", 0.0615, 0.3607, 0.8284], ["N", "2d", "1/3", "2/3", 0.5648]], "relaxed_in": "r²SCAN", "starting_structure": "a calculated one from the Materials Project"}, "values": {"filled_shells": {"Ba 5p": {"electrons_per_atom": 5.9, "centre_eV": -10.27, "lower_mark_eV": -10.4, "upper_mark_eV": -9.5}, "Si 3p": {"electrons_per_atom": 1.0, "centre_eV": -4.65, "lower_mark_eV": -7.5, "upper_mark_eV": -1.7}, "O 2p": {"electrons_per_atom": 5.2, "centre_eV": -2.63, "lower_mark_eV": -6.5, "upper_mark_eV": -0.8}, "N 2p": {"electrons_per_atom": 4.7, "centre_eV": -3.22, "lower_mark_eV": -6.9, "upper_mark_eV": -0.3}}, "shares_within_0.3_eV_of_the_valence_band_top_percent": {"O 2p": 57, "N 2p": 36, "Ba 5d": 2, "Si 3p": 1, "the rest": 4}, "shares_within_0.3_eV_of_the_conduction_band_bottom_percent": {"Ba 5d": 22, "O 2p": 6, "Si 3p": 3, "the rest": 68}, "shares_of_the_highest_filled_state_percent": {"O 2p": 66, "N 2p": 30, "Ba 5d": 1, "Si 3p": 1, "the rest": 3}, "shares_of_the_lowest_empty_state_percent": {"Ba 5d": 18, "O 2p": 4, "Si 3p": 2, "the rest": 76}}, "ground_state": {"method": "r²SCAN", "program": "our DFT code", "energy_above_hull_meV_per_atom": 0, "magnetic_order": "none"}, "notes_on_the_results": {"notes": ["The highest energy at which Ba 5p holds most of the states is −10.01 eV, and the next band begins 1.10 eV above that.", "The rest of the states lies in shells that aren't named, such as most elements' outer s, or in no orbital, as between the atoms. At the conduction-band bottom it is so large that the named shells are a poor description. Most metals' empty p shells aren't projected on, so their neighbours' counts and shares take in part of that weight."]}, "run_times": {"this_property": ["Our DFT code, r²SCAN single point with density of states, 2 runs (23 atoms, 4×4×4 k-mesh, 9×9×9 k-mesh for the density of states): 31 to 39 s each on 16 vCPUs (AMD EPYC).", "Of these, the runs added for the analysis of the shells used 10 vCPU-minutes.", "Of these, the runs added for the analysis of the band edges used 8.3 vCPU-minutes."]}}